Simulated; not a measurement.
{"molecule": "Co(SiCl3)(CO)3", "what": "The cross section and rate for the ionisation of tricarbonyl(trichlorosilyl)cobalt by electrons, with its polarisability, in the gas", "formula": "C3Cl3CoO3Si", "ligands": {"SiCl3": "trichlorosilyl", "CO": "carbonyl"}, "about": "Each species is calculated as one molecule in vacuum, in its lowest form found. Molecules are chosen to fill series, and some have never been made.", "series": ["The ions of Co(CO)3X, in the gas", "The ions of Co(SiCl3)(CO)ₙ, in the gas"], "method": {"structure": "The lowest form found of the neutral, a singlet, from starts that the learned potential OrbMol-v2 proposed. It was relaxed in ωB97X-D3(BJ), in PySCF.", "cross_section": "The binary-encounter-Bethe (BEB) model of Kim and Rudd (Phys. Rev. A 50, 3954), a formula with no fitted constant, on the binding and kinetic energies of Hartree–Fock orbitals from PySCF 2.15.1. Those are in def2-TZVP. The level with the largest share (69%) of the orbital that ωB97X-D3(BJ)'s ion lacks is moved to ωB97M-V's vertical ionisation energy, as is any that lies above that, and the others keep Hartree–Fock's energies, which are often too deep. The rates depend strongly on those levels, so they're rougher than the peak. It's the total over all the ions that a collision gives, but leaves out excitation followed by autoionisation. Orbitals of like energies are listed together. Atoms beyond Ne have that basis uncontracted, and SBKJC core potentials, after Huo and Kim (Chem. Phys. Lett. 319, 576). Ionisation from those cores is left out.", "on_G₀W₀'s_levels": "The same sum, on ωB97X-D3(BJ)'s orbitals in that basis, with their binding energies from PySCF's G₀W₀ (density-fitted, by analytic continuation), and with no level moved. Each estimates a band of the photoelectron spectrum, without spin–orbit coupling, though beyond about 20 eV a real band often breaks up into satellites. Levels that DFT puts deeper than 40 eV only keep DFT's energies, and are marked so. A level's make-up is Löwdin's, in the free atoms' orbitals.", "dipole_and_polarisability": "ωB97M-V without its VV10 term, in PySCF, with all electrons in x2c-TZVPPall and diffuse functions. The polarisability is the electronic part alone, from the dipole in small static fields."}, "checks_against_measurements": ["On 1 measured peak cross section of a transition metal's compound, BEB on Hartree–Fock's levels is off by 0.30 Å² (2.0%), but that is too few to judge. BEB on G₀W₀'s levels is off by 9.7%.", "The rates, and the cross sections away from the peak, aren't checked.", "On 23 measured first photoelectron bands of transition metals' compounds (mostly closed shells), G₀W₀ is off by a mean of 0.25 eV (2.6%) and at most 0.7 eV, which passes the limit of 5% that was set beforehand. Their deeper levels aren't checked.", "On 16 measured polarisabilities (of hydrides, halides, three metallocenes and OsO4), ωB97M-V is off by a mean of 0.31 Å³ (3.6%), which passes the limit of 6% that was set beforehand, as do its trends. It had no case like this one, so this counts as unchecked."], "doubts": ["Some of these results are doubtful; see the notes after them."], "vertical_ionisation_energy_eV": {"ωB97M-V": 8.15, "PBE0-D3(BJ)": 8.27, "r²SCAN-D4": 8.58, "B2GP-PLYP-D3(BJ)": 9.46}, "Hartree–Fock_orbitals_[binding_eV,kinetic_eV,electrons]": [[9.7, 40.1, 2], [11.3, 142.0, 2, "moved to the ionisation energy"], [11.5, 145.0, 2], [12.3, 25.7, 2], [12.8, 34.3, 4], [13.5, 31.0, 2], [13.5, 103.9, 2], [13.8, 87.6, 2], [14.2, 158.6, 2], [14.5, 37.8, 2], [15.3, 36.6, 2], [15.7, 44.1, 2], [17.7, 56.8, 4], [18.0, 53.7, 6], [18.3, 70.0, 2], [18.9, 30.1, 2], [18.9, 55.7, 4], [20.1, 50.7, 2], [22.5, 69.5, 4], [23.4, 64.0, 2], [29.8, 14.8, 4], [30.9, 12.5, 2], [41.6, 77.8, 4], [42.5, 78.2, 2], [80.7, 114.5, 6], [123.8, 60.4, 2], [310.4, 436.2, 6], [562.9, 794.4, 6]], "BEB_cross_section_Å²": {"10 eV": 0.164, "12 eV": 0.57, "15 eV": 1.96, "20 eV": 5.5, "30 eV": 12.0, "50 eV": 18.3, "70 eV": 20.4, "100 eV": 20.8, "200 eV": 17.7, "500 eV": 11.1, "1000 eV": 6.89}, "its_peak": {"eV": 90, "Å²": 20.8}, "BEB_rate_coefficient_for_Maxwellian_electrons_m³_per_s": {"kT = 2 eV": {"value": 3.7e-16, "with_the_methods'_highest_and_lowest_ionisation_energies": [3e-16, 3.7e-16]}, "kT = 3 eV": {"value": 3e-15, "with_the_methods'_highest_and_lowest_ionisation_energies": [2.7e-15, 3e-15]}, "kT = 5 eV": {"value": 2.1e-14, "with_the_methods'_highest_and_lowest_ionisation_energies": [2e-14, 2.1e-14]}, "kT = 10 eV": {"value": 1.2e-13, "with_the_methods'_highest_and_lowest_ionisation_energies": [1.2e-13, 1.2e-13]}}, "on_G₀W₀'s_levels": {"G₀W₀_levels_[binding_eV,kinetic_eV,electrons,make-up]": [[8.4, 148.0, 4, "64% Co 3d"], [9.3, 175.7, 2, "83% Co 3d"], [9.8, 78.4, 2, "32% Co 3d, 27% Cl 3p"], [10.1, 158.4, 2, "74% Co 3d"], [11.9, 26.1, 2, "99% Cl 3p"], [12.1, 33.3, 2, "91% Cl 3p"], [12.3, 27.9, 2, "94% Cl 3p"], [12.9, 26.5, 4, "94% Cl 3p"], [13.6, 30.1, 2, "71% Cl 3p"], [14.4, 30.9, 2, "70% Cl 3p"], [14.7, 27.3, 2, "73% Cl 3p"], [15.3, 61.5, 2, "34% O 2p, 23% C 2p"], [15.3, 74.3, 2, "30% O 2p, 23% C 2s"], [16.1, 55.8, 6, "61% O 2p, 30% C 2p"], [16.2, 53.0, 2, "49% O 2p, 28% C 2p"], [16.8, 53.4, 6, "53% O 2p, 28% C 2p"], [17.8, 32.7, 2, "35% Cl 3p, 21% Si 3s"], [19.2, 70.2, 4, "50% O 2p, 20% C 2s"], [19.8, 55.1, 2, "28% C 2s, 26% O 2p"], [25.5, 15.0, 4, "85% Cl 3s"], [26.4, 12.4, 2, "74% Cl 3s"], [35.0, 78.9, 4, "57% O 2s"], [35.7, 79.3, 2, "57% O 2s"], [69.2, 114.3, 6, "99% Co 3p", "DFT's"], [107.3, 60.2, 2, "95% Co 3s", "DFT's"], [283.5, 435.4, 6, "99% C 1s", "DFT's"], [525.7, 793.7, 6, "100% O 1s", "DFT's"]], "BEB_cross_section_Å²": {"10 eV": 0.231, "12 eV": 0.809, "15 eV": 2.84, "20 eV": 7.75, "30 eV": 15.6, "50 eV": 22.6, "70 eV": 24.6, "100 eV": 24.7, "200 eV": 20.7, "500 eV": 12.8, "1000 eV": 7.95}, "its_peak": {"eV": 84, "Å²": 24.9}, "BEB_rate_coefficient_for_Maxwellian_electrons_m³_per_s": {"kT = 2 eV": 5.3e-16, "kT = 3 eV": 4.2e-15, "kT = 5 eV": 2.8e-14, "kT = 10 eV": 1.6e-13}, "agreement": "Its first level, at 8.41 eV, is 3% above ωB97M-V's vertical ionisation energy without its spin–orbit shift. Its peak is 19% above that on Hartree–Fock's levels, and its rate at kT = 3 eV is 41% above theirs."}, "in_ωB97M-V": {"dipole_moment_D": 1.3, "mean_polarisability_Å³": 20.6}, "atoms_in_ωB97X-D3(BJ)_Å": "Co 0.000 0.000 0.000; Cl 1.946 -1.678 -2.702; Si 1.181 -1.618 -0.818; Cl -0.812 -2.277 -0.866; Cl 2.286 -2.933 0.272; C 0.776 -0.242 1.573; O 1.328 -0.308 2.565; C 0.441 1.008 -1.387; O 0.783 1.707 -2.216; C -1.426 0.966 0.565; O -2.323 1.561 0.914", "notes_on_the_results": {"doubts": ["The double hybrid lies 0.88 eV outside the other functionals' range for the vertical ionisation energy. Either side may be wrong, as where one determinant describes a species badly.", "In the reference determinant of B2GP-PLYP-D3(BJ), Co(SiCl3)(CO)3⁺ at the neutral's structure is a mixture of spins (⟨S²⟩ is 0.94, against 0.75 for a pure doublet), which makes B2GP-PLYP-D3(BJ) less sure.", "In B2GP-PLYP-D3(BJ), Co(SiCl3)(CO)3⁺ at the neutral's structure slid away from the electronic state that it started in."]}, "run_times": ["ωB97X-D3(BJ) relaxations of a neutral species, with its vibrations, and its single points in four functionals and with spin–orbit coupling, and its ions at that structure, its Hartree–Fock orbitals and its dipole in small fields, in PySCF (11 atoms): 5,327 s on 8 vCPUs (AMD EPYC).", "ωB97X-D3(BJ) single points of a neutral and its cation, with the neutral's Hartree–Fock orbitals and G0W0 levels, in PySCF (11 atoms): 424 s on 8 vCPUs (AMD EPYC)."]}